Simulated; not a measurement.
{"formula": "KGaCr2O8", "space_group": "C2/m", "property": "band gap under pressure", "method": {"name": "r²SCAN, from cells of slightly less and more volume with the shape and atoms relaxed, at 0 K", "program": "dft", "known_error": "In our tests of r²SCAN on nine mostly stiff crystals without moments, the gap's dE/d ln V was on average 1.0 eV from the measured one and its dE/dP 7 meV per GPa, though a soft crystal's error per GPa can be many times that."}, "notes": ["The remaining notes are on the crystal's structure and ground state.", "In a chromate or an alkali metal's vanadate, the gap in r²SCAN can be too wide, as four were by 15 to 23% in our tests."], "caution": "Some of these results are doubtful; see the notes after them.", "values": {"gap_slope_with_pressure_meV_per_GPa": 10.9, "gap_slope_with_log_volume_eV": -0.29, "least_direct_gap_slope_with_log_volume_eV": -0.17, "hydrostatic_bulk_modulus_GPa": 26.8}, "structure": {"cell": {"a": 8.53, "b": 5.441, "c": 7.676, "beta": 95.2}, "sites": [["K", "2a", 0, 0, 0], ["Ga", "2c", 0, 0, 0.5], ["Cr", "4i", 0.3757, 0, 0.7038], ["O", "4i", 0.2288, 0, 0.552], ["O", "4i", 0.3165, 0, 0.8951], ["O", "8j", 0.0162, 0.2485, 0.3181]], "relaxed_in": "r²SCAN", "starting_structure": "a calculated one from the Materials Cloud three-dimensional crystals database, as copied in the data set Massive Atomic Diversity"}, "ground_state": {"method": "r²SCAN", "program": "dft", "energy_above_hull_meV_per_atom": 0, "band_gap_eV": 2.63, "magnetic_order": "none"}, "notes_on_the_results": {"notes": ["With 2% less and more volume (steps of 0.02 in ln V), and the shape and atoms relaxed, the pressure changes by +0.56 and −0.51 GPa, which is a bulk modulus of 26.8 GPa. Each 1% of volume changes a by 0.51%, b by 0.01% and c by 0.44%, and the angles too.", "The r²SCAN gap changes by +6 meV when squeezed and by −5 meV when stretched, so dE/d ln V is −0.29 eV and dE/dP is 10.9 meV per GPa.", "The least direct gap changes by +4 meV when squeezed and by −3 meV when stretched, so its dE/d ln V is −0.17 eV and its dE/dP is 6.5 meV per GPa.", "A slope of under 1 eV in the volume is within the method's error, so even its sign is unsure."]}, "run_times": {"this_property": ["r²SCAN relaxation in a fixed cell, 7 runs (12 atoms, 240 k-points): from 7 s (1 step) to 26 s (5 steps) on 16 vCPUs (AMD EPYC), summing to 1.9 min.", "r²SCAN single point with band energies, 3 runs (12 atoms, bands at 56 k-points): from 17 s (63 k-points) to 17 s (48 k-points) on 4 vCPUs (AMD EPYC), summing to 51 s.", "Together these used 34 vCPU-minutes."]}}